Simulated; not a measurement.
{"formula": "Nb6W5Al", "space_group": "Immm", "property": "optical response and colour of a metal", "method": {"name": "r²SCAN", "program": "dft", "known_error": "In our tests on 21 metals, its reflectance near 633 nm missed the measured one by 4 percentage points in the median, but by 19 to 28 in copper, TiN and AuAl₂, and in an earlier test by 38 in VN."}, "notes": ["The spectrum is that of independent particles, without local fields or spin–orbit coupling. The free electrons' damping isn't calculated, but taken as 0.1 eV. The transitions between bands are smeared by 0.1 eV, and their lifetimes, which would smooth peaks and dips, are left out.", "A reflectance is a flat surface's at normal incidence, and the colour is that of its mirror reflection in daylight. They and ε are means over polarisations. The film is free-standing and has that mean ε, and the sunlight is AM1.5G. The sphere is far smaller than the wavelength, and a value for a range is a mean over photon energy.", "The lowest plasmon is taken as the first energy at which ε₁ rises through zero with an ε₂ under 2, or under 5 if that zero is sharp. The strongest peak of energy loss can lie far higher. Over 8 eV ε₁ often grazes zero, so the plasmon can be many eV wide, and another zero could have counted. Its energy hasn't been tested against measurement."], "structure": {"cell": {"a": 4.549, "b": 6.472, "c": 13.738}, "sites": [["Nb", "4g", 0, 0.243, 0], ["Nb", "8l", 0, 0.2528, 0.332], ["W", "2b", 0, 0.5, 0.5], ["W", "4i", 0, 0, 0.1685], ["W", "4j", 0.5, 0, 0.3391], ["Al", "2c", 0.5, 0.5, 0]], "relaxed_in": "r²SCAN", "starting_structure": "a guess, made by putting other elements into a known structure and scaling its cell"}, "values": {"unscreened_plasma_energy_of_free_electrons_eV": 4.68, "least_unscreened_plasma_energy_over_polarisations_eV": 4.32, "polarisation_of_plasmon_and_onset": "along b", "lowest_plasmon_eV": 22.72, "interband_onset_eV": null, "reflectance_percent": {"450 nm": 54, "550 nm": 59, "633 nm": 63, "650 nm": 63}, "permittivity_at_633_nm": {"ε1": -4.8, "ε2": 29}, "interband_ε2": {"0.5 eV": 81, "0.75 eV": 69, "1 eV": 51, "1.25 eV": 45, "1.5 eV": 40, "2 eV": 28, "3 eV": 19, "5 eV": 19}, "plasmonic_quality_−ε1/ε2_at_633_nm": 0.16, "colour_CIELAB": {"L*": 81, "a*": 1, "b*": 4, "C*": 5}, "sunlight_absorbed_by_an_opaque_piece_percent": 36, "daylight_through_a_10_nm_film_percent": 17, "width_of_hyperbolic_range_eV": 0.0, "absorption_of_a_small_sphere_in_water_um2_per_um3": {"400 to 700 nm": 12, "700 to 1350 nm": 3.4}, "mean_interband_ε2_from_800_to_2500_nm": 55}, "ground_state": {"method": "r²SCAN", "program": "dft", "energy_above_hull_meV_per_atom": 58, "magnetic_order": "none"}, "notes_on_the_results": {"notes": ["The free electrons' plasma energy is 4.68 eV (4.3 along a, 4.9 along b and 4.8 along c). The plasmon is given for light polarised along b, where the crystal conducts best. That polarisation's ε₁ first rises through zero at 1.08 eV, but with an ε₂ of 49 that is too damped to count as a plasmon. The lowest zero that is sharp, or has little loss, is the plasmon at 22.72 eV.", "Up to 8 eV, the mean ε₂ of the transitions between bands has a local peak of 21 at 4.6 eV. For light polarised along b, the ε₂ of the transitions between bands is already over 1 at 0.3 eV, the lowest energy that is looked at, so no onset is given. A clear window, in which it stays under 1 just above the plasmon, is looked for only where the plasmon lies under 5 eV.", "The absorption of a small sphere of it in water has no strong, clear peak between 0.5 and 5 eV, but rises to 28 μm² per μm³ by 5 eV. The sphere's plasmon needs ε₁ near −3.5 and a small ε₂.", "From 2.76 eV to 3.17 eV, ε₁ is negative for one polarisation and positive for another, and that is the widest of several such stretches. But to count as hyperbolic it has to be larger in size than ε₂ in both, and no such range is 0.05 eV wide. Within that stretch it comes nearest at 2.87 eV, where ε is −0.13 + 20i along a, −1.0 + 19i along b and 1.1 + 19i along c."]}, "run_times": {"this_property": ["r²SCAN single point with independent-particle optics (12 atoms, 320 k-points, 160-point k-mesh for the optics, 193 bands, k·p interpolation between the k-points): 4.1 min on 4 vCPUs (Intel Xeon)."]}}